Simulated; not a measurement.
{"formula": "Al", "space_group": "Fm-3m", "property": "the bulk modulus, at the volume where the RPA's energy is least", "method": {"name": "the RPA on the bulk modulus, starting from the crystal as relaxed in r²SCAN", "program": "our DFT code", "by_quantity": ["bulk modulus: RPA"], "in_general": "Exact exchange plus correlation in the random-phase approximation (RPA), on r²SCAN's orbitals, at five volumes, without vibrations. The ground state's own method gives the curve's shape. Against measurements listed by Goldzak et al. (2022) and Levämäki et al. (2014), it missed on average by 2% for seven simple insulators, 4% for ten nonmagnetic transition metals and 7% for five soft metals. r²SCAN missed by 3, 8 and 6%. VASP gives the exchange and correlation energies, or our DFT code for a soft metal, and in a check the other repeats them. Our own scripts choose the cells, combine and extrapolate the runs, and fit the curve.", "caveats": ["The error is judged from the energies' scatter and their changes with the settings, and from the error of the volume, on which a modulus depends steeply. It leaves out the RPA's own error."]}, "notes": ["Our DFT code calculated the energy by the RPA, with exact exchange, on r²SCAN's orbitals, at 13.03, 14.40, 15.91, 17.58 and 19.43 Å³ per atom.", "The error is judged from the energies' scatter and their changes with the settings, and from the error of the volume, on which a modulus depends steeply. It leaves out the RPA's own error. The calculations went as far as 512 k-points."], "structure": {"cell": {"a": 3.993}, "sites": [["Al", "4a", 0, 0, 0]], "relaxed_in": "r²SCAN", "starting_structure": "a measured one from the Crystallography Open Database"}, "values": {"bulk_modulus_by_the_RPA_in_GPa": 85}, "notes_on_the_results": {"notes": ["Bulk modulus by the RPA: 85 ± 4 GPa, at zero pressure and without vibrations. That is at 16.19 Å³ per atom, where its energy is least.", "From the same cells r²SCAN gives 92 GPa, at its own 15.91 Å³ per atom, and 85 at the RPA's volume.", "At those volumes the RPA's energy lies 243, 65, 0, 25 and 121 meV per atom above the lowest of them, and r²SCAN's figures are 215, 49, 0, 42 and 154.", "r²SCAN's curve is scaled and tilted to fit the RPA's energies, which scatter about it by 1.2 meV per atom. The symmetry is kept, so nothing here tests whether the crystal is stable."], "on_the_method": {"uncertainty_of_the_calculation": {"bulk modulus": "4.0 GPa"}}}, "run_times": {"this_calculation": ["Our DFT code, r²SCAN relaxation in a fixed cell, 5 runs (1 atom, 23×23×23 k-mesh, 1 step): 3 to 7 s each on 4 vCPUs (Intel Xeon), summing to 24 s.", "Our DFT code, RPA@r²SCAN total energy at reduced cutoffs with its ground state, 10 runs (1 atom, 200 eV response cutoff): from 12 s (6×6×6 k-mesh, 30 empty bands) to 8.4 min (8×8×8 k-mesh, 44 empty bands) on 16 vCPUs (AMD EPYC), summing to 16 min.", "Our DFT code, r²SCAN single point, 5 runs (1 atom, 800 eV cutoff): from 3 s (22×22×22 k-mesh) to 4 s (23×23×23 k-mesh) on 4 vCPUs (Intel Xeon), summing to 19 s.", "Our DFT code, RPA@r²SCAN total energy with its ground state, 5 runs (1 atom, 6×6×6 k-mesh, 400 eV response cutoff): from 28 s (102 empty bands) to 1.8 min (84 empty bands) on 16 vCPUs, summing to 5.0 min.", "Together these used 5.6 vCPU-hours."]}}